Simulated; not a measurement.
{"formula": "ZrNbFe4", "space_group": "P-3m1", "property": "magnetic ground state among collinear orders", "method": {"name": "r²SCAN", "program": "dft", "known_error": "On metals of V to Ni other than oxides and halides in our tests, it told rightly whether a magnet has a net moment or is an antiferromagnet in 82 of 96, made strong magnets' net moments 14% too large on average, and gave moments to 13 of 22 that have no magnetic order. Its competing phases and elements may have used any of our builds. Put on one zero, their energies agreed within 0.13 meV per atom in nine of ten, but about one magnetic run in fifty ended in another state."}, "notes": ["The moments are spins alone, and a site's is that within a sphere whose radius is about 0.4 of its atom's shortest bond.", "A label such as Fe1 counts that element's sites, in the structure's order.", "The polarisation is averaged over about 0.1 eV.", "Moments that are too large can reverse the polarisation's sign, as they do in iron.", "r²SCAN puts the magnetic metals Cr, Fe and Co too low in energy beside many of their compounds, so one that has been made can seem unstable, most of all where that element is among its competing phases.", "In our tests r²SCAN made most magnetic metals' net moments too large, a few by over half. A weak moment can be several times too large, and even a large one may not be real."], "caution": "Some of these results are doubtful; see the notes after them.", "values": {"magnetic_order": "ferrimagnetic", "kind_of_order_is_decided_in_this_method": true, "net_moment_μB_per_formula_unit": 8.11, "magnetisation_T": 1.1, "site_moments_μB": {"Zr": -0.64, "Nb": -0.38, "Fe1": 2.6, "Fe2": 2.66, "Fe3": 2.56}, "spin_polarisation_at_fermi_level_percent": 30, "list_of_orders": [{"order": "parallel spins on Fe1, Fe2 and Fe3 with Zr opposed", "energy_meV_per_magnetic_atom": 0}, {"order": "spins opposed in half of the Fe2–Fe3 pairs at 2.46 Å, none of the Fe3–Fe3 pairs at 2.46 Å and none of the Fe1–Fe3 pairs at 2.51 Å", "energy_meV_per_magnetic_atom": 16.8}, {"order": "spins opposed in none of the Fe2–Fe3 pairs at 2.46 Å, 2/3 of the Fe3–Fe3 pairs at 2.46 Å and none of the Fe1–Fe3 pairs at 2.51 Å", "energy_meV_per_magnetic_atom": 81}, {"order": "spins opposed in all of the Fe2–Fe3 pairs at 2.46 Å, none of the Fe3–Fe3 pairs at 2.46 Å and none of the Fe1–Fe3 pairs at 2.51 Å", "energy_meV_per_magnetic_atom": 112}]}, "structure": {"cell": {"a": 4.955, "c": 8.099}, "sites": [["Zr", "2d", "1/3", "2/3", 0.0657], ["Nb", "2d", "1/3", "2/3", 0.4477], ["Fe", "1a", 0, 0, 0], ["Fe", "1b", 0, 0, 0.5], ["Fe", "6i", 0.1678, 0.8322, 0.7457]], "relaxed_in": "r²SCAN", "starting_structure": "a calculated one from the Materials Project"}, "ground_state": {"method": "r²SCAN", "program": "dft", "energy_above_hull_meV_per_atom": 13}, "notes_on_the_results": {"notes": ["By their coarse meshes of k-points, the list's energies can be several meV off.", "This is the lowest state found from 12 collinear starts. The list's distances and energies, per Fe, are from rougher runs with fewer k-points, on the structure relaxed from parallel spins. With the two compared states relaxed and with the full k-points, the best other state whose large spins aren't parallel lies 14.9 meV per Fe higher. The list leaves out further states, from +90 up.", "By our own fit to the orders' energies, the couplings compete. So a non-collinear order, which this search leaves out, may be lower."]}}